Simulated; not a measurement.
{"formula": "Sc6NiRu", "space_group": "I4/mmm", "property": "orbital make-up of the electronic states", "method": {"name": "r²SCAN, with Löwdin's projections of the states", "program": "our DFT code", "known_error": "In our tests on 61 crystals, our DFT code and VASP agreed within 0.05 eV on a centre and 1 point on a share nine times in ten, but another choice of orbitals often changes a share by 10 to 60% of itself, and typically moves a centre by 0.1 eV, or by 0.3 for an early metal's d and 0.7 for a metal's p."}, "notes": ["Our DFT code projects the states on free atoms' orbitals, made orthogonal by Löwdin's method, and our own script averages over energy, so counts and shares are approximate.", "A shell's centre is the mean energy of the middle 80% of its filled states, over all its element's atoms, and its marks are the means around their 10% and 90% points. Its count includes its share of the bonds, so a formally empty shell has one too.", "Energies are from the Fermi level, and states are counted down to −12 eV, or −17 for Sc 3d. A shell may have gaps between its marks, so its centre is a mean and needn't be a level. Weight in a distant band can pull a mark far out, and the centre too.", "Densities of states are of both spins, and are converged to about 5%, except beside narrow peaks and in dips. Those at the Fermi level are averaged over about 0.1 eV, so beside a steep edge they take in its tail.", "The rest of the states lies in shells that aren't named, such as most elements' outer s, or in no orbital, as between the atoms. Most metals' empty p shells aren't projected on, so their neighbours' counts and shares take in part of that weight.", "The d shell of Sc is wide enough to take in part of the neighbours' states, so its weight in the filled states and at the Fermi level can be too high.", "The remaining notes are on the crystal's structure and ground state.", "r²SCAN can give a metal moments that are too large, or that the real one lacks, and can choose the wrong order."], "structure": {"cell": {"a": 4.579, "c": 15.759}, "sites": [["Sc", "4e", 0, 0, 0.2515], ["Sc", "8g", 0, 0.5, 0.0975], ["Ni", "2a", 0, 0, 0], ["Ru", "2b", 0, 0, 0.5]], "relaxed_in": "r²SCAN", "starting_structure": "a calculated one from the Alexandria database"}, "values": {"filled_shells": {"Sc 3d": {"electrons_per_atom": 1.9, "centre_eV": -1.38, "lower_mark_eV": -3.1, "upper_mark_eV": -0.3}, "Ni 3d": {"electrons_per_atom": 8.8, "centre_eV": -2.44, "lower_mark_eV": -3.3, "upper_mark_eV": -1.6}, "Ru 4d": {"electrons_per_atom": 7.6, "centre_eV": -2.33, "lower_mark_eV": -3.3, "upper_mark_eV": -1.4}}, "states_at_the_fermi_level_per_eV_per_atom": 0.68, "mean_states_per_eV_per_atom_in_ranges_from_the_fermi_level": {"−1.5 to 0 eV": 0.83, "−0.3 to 0 eV": 0.67, "0 to 0.3 eV": 0.78, "0 to 1.5 eV": 1.12}, "shares_at_the_fermi_level_percent": {"Sc 3d": 68, "Ni 3d": 8, "Ru 4d": 5, "the rest": 19}, "states_at_the_fermi_level_per_eV_per_atom_of_its_element": {"Sc 3d": 0.62, "Ni 3d": 0.44, "Ru 4d": 0.25}}, "ground_state": {"method": "r²SCAN", "program": "our DFT code", "energy_above_hull_meV_per_atom": 63, "magnetic_order": "ferromagnetic"}, "notes_on_the_results": {"notes": ["Within 1.5 eV of the Fermi level the density of states, per eV and atom and averaged over about 0.1 eV, is highest (1.41) at +0.80 eV. Within 1.5 eV of the Fermi level it is lowest (0.63) at −0.05 eV."]}, "run_times": {"this_property": ["Our DFT code, r²SCAN single point with density of states (8 atoms, 8×8×8 k-mesh, 15×15×15 k-mesh for the density of states, spin-polarised): 29 s on 16 vCPUs (AMD EPYC)."]}}